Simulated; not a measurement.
{"formula": "K6InS4", "space_group": "P6_3mc", "property": "orbital make-up of the electronic states", "method": {"name": "r²SCAN+rVV10, with Löwdin's projections of the states", "program": "our DFT code", "known_error": "In our tests on 61 crystals, our DFT code and VASP agreed within 0.05 eV on a centre and 1 point on a share nine times in ten, but another choice of orbitals often changes a share by 10 to 60% of itself, and typically moves a centre by 0.1 eV, or by 0.3 for an early metal's d and 0.7 for a metal's p."}, "notes": ["Our DFT code projects the states on free atoms' orbitals, made orthogonal by Löwdin's method, and our own script averages over energy, so counts and shares are approximate.", "A shell's centre is the mean energy of the middle 80% of its filled states, over all its element's atoms, and its marks are the means around their 10% and 90% points. Its count includes its share of the bonds, so a formally empty shell has one too.", "Energies are from the Fermi level, and states are counted down to −17 eV. A shell may have gaps between its marks, so its centre is a mean and needn't be a level. Weight in a distant band can pull a mark far out, and the centre too.", "Densities of states are of both spins, and are converged to about 5%, except beside narrow peaks and in dips. Those at the Fermi level are averaged over about 0.1 eV, so beside a steep edge they take in its tail.", "The empty d shell of K isn't projected on, though those of Ca, Sr and Ba are. So the other atoms' figures take in part of that weight, and can read up to about a fifth higher than they would beside one of those three.", "These states are calculated without spin–orbit coupling, which would split In 5p."], "caution": "Some of these results are doubtful; see the notes after them.", "structure": {"cell": {"a": 10.219, "c": 7.49}, "sites": [["K", "6c", 0.136, 0.864, 0], ["K", "6c", 0.4716, 0.5284, 0.314], ["In", "2b", "1/3", "2/3", 0.7009], ["S", "2b", "1/3", "2/3", 0.0376], ["S", "6c", 0.1987, 0.8013, 0.5972]], "relaxed_in": "r²SCAN+rVV10", "starting_structure": "a calculated one from the Alexandria database"}, "values": {"filled_shells": {"K 3p": {"electrons_per_atom": 5.9, "centre_eV": -16.41, "lower_mark_eV": -16.6, "upper_mark_eV": -16.2}, "In 5s": {"electrons_per_atom": 1.0, "centre_eV": -8.47, "lower_mark_eV": -14.5, "upper_mark_eV": -5.4}, "In 5p": {"electrons_per_atom": 1.7, "centre_eV": null, "lower_mark_eV": null, "upper_mark_eV": -4.9}, "S 3p": {"electrons_per_atom": 5.1, "centre_eV": -4.18, "lower_mark_eV": -5.7, "upper_mark_eV": -3.7}}, "states_at_the_fermi_level_per_eV_per_atom": 0.12, "mean_states_per_eV_per_atom_in_ranges_from_the_fermi_level": {"−1.5 to 0 eV": 0.061, "−0.3 to 0 eV": 0.13, "0 to 0.3 eV": 0.19, "0 to 1.5 eV": 0.27}, "shares_at_the_fermi_level_percent": {"S 3p": 12, "In 5s": 10, "In 5p": 2, "the rest": 76}, "states_at_the_fermi_level_per_eV_per_atom_of_its_element": {"In 5s": 0.14, "In 5p": 0.031, "S 3p": 0.041}}, "ground_state": {"method": "r²SCAN+rVV10", "program": "our DFT code", "energy_above_hull_meV_per_atom": 45, "magnetic_order": "none"}, "notes_on_the_results": {"notes": ["Part of In 5p lies far down, among the s bands, which pull its lower mark down to −14.4 eV, and can pull its centre too, which comes out at −7.75 eV, so neither is given as a value.", "Within 1.5 eV of the Fermi level the density of states, per eV and atom and averaged over about 0.1 eV, is highest (0.80) at the upper end of that range. Unaveraged, it is under 0.002, as in a gap or a very light band, from about −3.52 to −1.07 eV.", "The rest of the states lies in shells that aren't named, such as most elements' outer s, or in no orbital, as between the atoms. At the Fermi level it is so large that the named shells are a poor description. Most metals' empty p shells aren't projected on, so their neighbours' counts and shares take in part of that weight.", "The remaining notes are on the crystal's structure and ground state.", "The ground state's Fermi level lies about 1.1 eV above a gap of about 2.4 eV, with 2 electrons between them for every 22 atoms."]}, "run_times": {"this_property": ["Our DFT code, r²SCAN+rVV10 single point with density of states (22 atoms, 80 k-points, 576-point k-mesh for the density of states): 1.9 min on 16 vCPUs (Intel Xeon)."]}}